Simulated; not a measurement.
{"formula": "CdSiP2", "space_group": "I-42d", "property": "the optical frequencies, with the atoms that move in each", "method": {"name": "lattice dynamics at Γ, starting from the crystal as relaxed in rVV10", "program": "VASP 6.6.1", "run_in": "rVV10", "as_run": ["VASP calculated the vibrations at Γ from displacements in rVV10, for the relaxed crystal."], "in_general": "The harmonic frequencies at the zone centre of the primitive cell are calculated in the ground state's own method and magnetic order, for a metal or an insulator. They leave out the longitudinal shift, anharmonicity and the rest of the zone, so they can't show that a crystal is stable. Against 15 or more crystals' measurements, r²SCAN's and HSE06's highest frequency was typically 2 or 3% off, more if soft. Our DFT code gives the force constants, or VASP the forces on displaced atoms, from which our own scripts take them. The scripts impose the crystal's symmetry and the acoustic sum rule, and find the modes."}, "notes": ["VASP calculated the vibrations at Γ from displacements in rVV10, for the relaxed crystal."], "structure": {"cell": {"a": 5.742, "c": 10.626}, "sites": [["Cd", "4a", 0, 0, 0], ["Si", "4b", 0, 0, 0.5], ["P", "8d", 0.2957, 0.25, 0.125]], "relaxed_in": "rVV10", "starting_structure": "a calculated one from the Open Quantum Materials Database"}, "values": {"lowest_optical_vibration_at_Γ_in_cm⁻¹": 65, "highest_vibration_at_Γ_without_the_longitudinal_shift_in_cm⁻¹": 452}, "notes_on_the_results": {"notes": ["Optical vibrations at Γ in cm⁻¹, each with the element that has the largest share of its kinetic energy: 65 (×2, 83% Cd), 85 (92% Cd), 104 (37% Cd), 147 (×2, 35% Cd), 238 (×2, 49% P), 271 (×2, 86% P), 286 (100% P), 288 (85% P), 302 (60% P), 307 (100% P), 357 (100% P), 419 (65% Si), 421 (×2, 60% Si), 451 (55% P), 452 (×2, 54% Si). In a polar crystal these are the transverse frequencies.", "Each element's frequency in cm⁻¹, if one of its atoms moved in every primitive cell, all in step, with the other atoms held, as a root mean square over sites and directions: Cd 116, Si 351 and P 307. The root mean square of all the frequencies at Γ, with the three acoustic ones as zero, is 285 cm⁻¹."]}, "run_times": {"this_calculation": ["VASP, rVV10 forces in one displaced cell for Γ phonons, 7 runs (8 atoms, 147 k-points): 92 s to 3.6 min each on 16 vCPUs, summing to 17 min."]}}